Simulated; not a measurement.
{"formula": "SnN2", "space_group": "Pa-3", "property": "refractive index and optical absorption", "method": {"name": "r²SCAN by independent particles, moved to HSE06's gap, without excitons, local fields, phonons or spin–orbit coupling", "program": "dft", "known_error": "In our tests on 54 crystals with direct gaps over 1.2 eV, it missed the refractive index measured below the gap by 3% on average, while Abbe numbers were about a quarter too high, and absorption near the edge was often only half the measured."}, "notes": ["The onsets share the error of HSE06's gap. In our tests on 150 semiconductors to which it gave 1 to 4 eV, HSE06 missed the measured gap by 0.3 eV on average, and was up to about 1 eV too narrow in ionic ones.", "Coordinates of k are in the reciprocal axes of the conventional cell.", "The remaining notes are on the crystal's structure and ground state.", "The gap in r²SCAN is typically 20 to 30% too narrow, by our tests."], "caution": "Some of these results are doubtful; see the notes after them.", "values": {"refractive_index_at_long_wavelengths": 2.56, "electronic_permittivity": 6.56, "refractive_index_at_589_nm": 2.71, "abbe_number": null, "onset_of_direct_absorption_at_1_per_μm_eV": 2.64, "onset_above_band_gap_eV": 0.29, "onset_of_direct_absorption_at_10_per_μm_eV": 3.19, "direct_absorption_at_589_nm_per_μm": 0, "efficiency_of_an_ideal_solar_cell_0.5_μm_thick_by_direct_absorption_percent": 8.7}, "structure": {"cell": {"a": 5.087}, "sites": [["Sn", "4a", 0, 0, 0], ["N", "8c", 0.4159, 0.4159, 0.4159]], "relaxed_in": "r²SCAN", "starting_structure": "a calculated one from the Open Quantum Materials Database"}, "ground_state": {"method": "r²SCAN", "program": "dft", "energy_above_hull_meV_per_atom": 358, "magnetic_order": "none"}, "notes_on_the_results": {"notes": ["Every transition is moved up by 0.78 eV, which makes the least direct gap 2.61 eV, as in HSE06. The band gap in HSE06 is 2.35 eV, and without phonons nothing is absorbed between the two.", "The transition across r²SCAN's least direct gap, at a point near k = (0.17, 0, 0), is forbidden or nearly so: its Kane energy 2|p|²/m is under 0.01 eV. No transition at that point up to 3.0 eV higher has a mean Kane energy of 1 eV.", "Up to 10 eV, the mean ε₂, smoothed, has peaks of 2.9 at 3.4 eV, 7.7 at 6.1 eV and 9.0 at 9.5 eV.", "The index rises by 0.1922 from 656 to 486 nm, for an Abbe number of 8.9, which doesn't count, since the crystal absorbs at or near those wavelengths.", "Sunlight (AM1.5G) offers 8.2 mA/cm² above the band gap of 2.35 eV, of which a film 500 nm thick on a mirror, with no reflection at its front, absorbs 4.7 by direct transitions. With only the radiative loss of a perfect absorber with that gap, a film's efficiency would be 8.7%."]}, "run_times": {"this_property": ["HSE06 single point with band energies, 2 runs (12 atoms, 5×5×5 k-mesh): 17 s (bands at 2 k-points) and 18 s (bands at 1 k-point) on 16 vCPUs (Intel Xeon).", "r²SCAN single point with independent-particle optics, 2 runs (12 atoms, 128 k-points): 6 s (1 k-point for the optics, 17 empty bands) and 68 s (32 empty bands) on 4 vCPUs.", "Together these used 14 vCPU-minutes."]}}